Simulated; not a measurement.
{"formula": "La5ZnTe4", "space_group": "I4/m", "property": "surface energy and work function", "of": {"face": "(1 0 0)", "termination": "half a plane of LaZn, with LaTe at 0.98 Å beneath it as cut"}, "method": {"name": "r²SCAN+rVV10 on a slab", "program": "dft", "known_error": "In our r²SCAN tests, work functions were 0.2 eV too low on average and up to 0.7 (37 faces of 16 crystals), and five elements' mean surface energies within 21% of measurement; compounds' are untested."}, "notes": ["The surface stress is rough: in our test on one face of a metal, it went from 0.8 to 1.9 N/m with the mesh and the thickness.", "The cut leaves half of one plane on each side, and a face that ends in a whole plane can have very different values.", "The cut breaks 9.2 La–Te (3.22 to 3.26 Å) and 3.1 La–Zn (3.11 Å) bonds per nm², for the two new faces together.", "The slab is bare and stoichiometric. A learned potential (PET-OMat) chose its cut and starting positions, from which r²SCAN+rVV10 relaxed it. A reconstruction may have been missed, and no other thickness was tried.", "The values leave out spin–orbit coupling."], "structure": {"cell": {"a": 10.152, "c": 6.431}, "sites": [["La", "2a", 0, 0, 0], ["La", "8h", 0.2103, 0.4018, 0], ["Zn", "2b", 0, 0, 0.5], ["Te", "8h", 0.0951, 0.6968, 0]], "relaxed_in": "r²SCAN+rVV10", "starting_structure": "a calculated one from the Alexandria database", "slab": {"atoms": 60, "thickness_A": 15.2, "surface_cell": {"a": 6.43, "b": 20.3, "gamma": 90.0}}}, "values": {"surface_energy_J_per_m2": 0.85, "work_function_eV": 2.83, "tensile_surface_stress_averaged_over_directions_N_per_m": 0.7, "outer_atoms_move_out_from_slab_middle_A": {"La": -0.21, "Zn": -0.19}}, "ground_state": {"method": "r²SCAN+rVV10", "program": "dft", "energy_above_hull_meV_per_atom": 11, "magnetic_order": "none"}, "notes_on_the_results": {"notes": ["Another cut of this face gives 0.81 J/m², as the mean of its two sides.", "Another cut of this face gives 0.84 J/m², as the mean of its two sides."]}, "run_times": {"this_property": ["The learned potential PET-OMat, first guess at the structure, which DFT may not use (10 atoms): 8 s on 4 vCPUs (AMD EPYC).", "The learned potential PET-OMat, screening and relaxations of candidate slabs, 3 runs (at most 112 atoms): from 39 s (1 face) to 3.1 min (14 faces) on 16 vCPUs (AMD EPYC), summing to 4.6 min.", "r²SCAN+rVV10 relaxation in a fixed cell, 5 runs (cell with vacuum): from 25 s (20 atoms, 36 k-points, 4 steps) to 3.4 min (60 atoms, 12 k-points, 5 steps) on 16 vCPUs, summing to 12 min.", "r²SCAN+rVV10 single point, 9 runs: from 57 s (10 atoms, 756 k-points) to 3.3 min (60 atoms, 27 k-points, cell with vacuum) on 16 vCPUs, summing to 16 min.", "Together these used 8.5 vCPU-hours.", "These runs were for 5 cuts of its faces together."]}}